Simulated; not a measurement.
{"formula": "Mn6FeCo", "space_group": "P4/mmm", "property": "magnetic ground state among collinear orders", "method": {"name": "r²SCAN", "program": "dft", "known_error": "On metals of V to Ni other than oxides and halides in our tests, it told rightly whether a magnet has a net moment or is an antiferromagnet in 82 of 96, made strong magnets' net moments 14% too large on average, and gave moments to 13 of 22 that have no magnetic order. Its competing phases and elements may have used one too. Put on one zero, their energies agreed within 0.13 meV per atom in nine of ten, but about one magnetic run in fifty ended in another state."}, "notes": ["The moments are spins alone, and a site's is that within a sphere whose radius is about 0.4 of its atom's shortest bond.", "A label such as Mn1 counts that element's sites, in the structure's order.", "Moments that are too large can reverse the polarisation's sign, as they do in iron.", "r²SCAN puts the magnetic metals Cr, Fe and Co too low in energy beside many of their compounds, so one that has been made can seem unstable, most of all where that element is among its competing phases.", "In our tests r²SCAN made most magnetic metals' net moments too large, a few by over half. A weak moment can be several times too large, and even a large one may not be real.", "r²SCAN's large moments on Mn made several metals' volumes over 5% too large in our tests."], "caution": "Some of these results are doubtful; see the notes after them.", "values": {"magnetic_order": "ferrimagnetic", "kind_of_order_is_decided_in_this_method": true, "net_moment_μB_per_formula_unit": 8.84, "magnetisation_T": 1.01, "site_moments_μB": {"Mn1": -3.58, "Mn2": 3.3, "Fe": 1.6, "Co": 1.51}, "spin_polarisation_at_fermi_level_percent": -31, "list_of_orders": [{"order": "the ground state's order (spins opposed in none of the Fe–Mn2 pairs at 2.56 Å, all of the Mn1–Mn2 pairs at 2.56 Å and none of the Mn2–Mn2 pairs at 2.79 Å)", "energy_meV_per_magnetic_atom": -270}, {"order": "spins opposed in all of the Fe–Mn2 pairs at 2.56 Å, all of the Mn1–Mn2 pairs at 2.56 Å and none of the Mn2–Mn2 pairs at 2.79 Å (1.9 μB on Fe)", "energy_meV_per_magnetic_atom": -201}, {"order": "spins opposed in half of the Fe–Mn2 pairs at 2.56 Å, half of the Mn1–Mn2 pairs at 2.56 Å and none of the Mn2–Mn2 pairs at 2.79 Å (2.8 μB on Fe)", "energy_meV_per_magnetic_atom": -154}, {"order": "Fe opposed to Mn and Co (spins opposed in all of the Fe–Mn2 pairs at 2.56 Å, none of the Mn1–Mn2 pairs at 2.56 Å and none of the Mn2–Mn2 pairs at 2.79 Å) (2.8 μB on Fe and 1.9 μB on Co)", "energy_meV_per_magnetic_atom": -2.7}, {"order": "parallel spins (2.8 μB on Fe and 1.9 μB on Co)", "energy_meV_per_magnetic_atom": 0}, {"order": "Fe opposed to Mn (spins opposed in all of the Fe–Mn2 pairs at 2.56 Å, none of the Mn1–Mn2 pairs at 2.56 Å and none of the Mn2–Mn2 pairs at 2.79 Å) (2.3 μB on Fe and 1.0 μB on Co)", "energy_meV_per_magnetic_atom": 125}]}, "structure": {"cell": {"a": 5.597, "c": 3.252}, "sites": [["Mn", "2e", 0, 0.5, 0.5], ["Mn", "4j", 0.2491, 0.2491, 0], ["Fe", "1b", 0, 0, 0.5], ["Co", "1d", 0.5, 0.5, 0.5]], "relaxed_in": "r²SCAN", "starting_structure": "a calculated one from the Alexandria database"}, "ground_state": {"method": "r²SCAN", "program": "dft", "energy_above_hull_meV_per_atom": 59}, "notes_on_the_results": {"notes": ["By their coarse meshes of k-points, the list's energies can be several meV off.", "The polarisation is averaged over about 0.1 eV, and is negative since it favours the minority spin.", "The crystal's relaxation moved far from the starting structure.", "The crystal's relaxation began in space group Cmmm with 8 atoms in the primitive cell, and ended within 0.03 Å of the higher symmetry of space group P4/mmm.", "Spins are opposed in all of the Mn1–Mn2 pairs at 2.56 Å and in none of the Co–Mn2 pairs at 2.57 Å.", "This is the lowest state found from 66 collinear starts. The list's distances and energies, per Mn or Fe or Co atom, are from rougher runs with fewer k-points, on one structure close to the final one. With the two compared states relaxed and with the full k-points, this state lies 183 meV per Mn or Fe or Co atom below parallel spins. The list leaves out further states, from −118 up."]}}